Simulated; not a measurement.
{"formula": "Na6WP4", "space_group": "P6_3mc", "property": "Seebeck coefficient against doping and temperature", "of": {"carriers": "electrons"}, "method": {"name": "Boltzmann equation at a constant relaxation time, on r²SCAN's bands with spin–orbit coupling", "program": "The DFT code and BoltzTraP2 26.3.1", "known_error": "In our only tests with gaps over 1 eV in r²SCAN, on three oxides and TiCoSb, whose gaps reach 2.2 eV, it fell short of all 14 measured coefficients, typically by a third."}, "notes": ["BoltzTraP2 interpolated the bands from 76 k-points that symmetry leaves distinct, and misses further points near the edges by about 4 meV.", "Each mass is that of one parabolic band with as many electrons and the same conductivity or Seebeck coefficient. Those are of the electrons alone, and count the undoped crystal's own among them.", "The values without an axis are for grains of all orientations side by side.", "While one sign of carrier conducts, the coefficient depends on how the relaxation time changes with energy, and not on its length. The second set of values has scattering in proportion to the density of states, which in doped crystals missed measurements by more, nearly always falling short, and sometimes had the wrong sign.", "The highest power factor is sought among the dopings of 10¹⁷ to 10²¹ per cm³ that give the coefficient the carriers' own sign, and leave the Fermi level within 0.5 eV of the gap.", "Doping only moves the Fermi level in the static crystal's bands, which is crude at 10²¹ per cm³. Phonon drag and polarons are left out, and whether the crystal can be so doped or so heated isn't calculated.", "The remaining notes are on the crystal's structure and ground state.", "The gap in r²SCAN is typically 20 to 30% too narrow, by our tests."], "caution": "Some of these results are doubtful; see the notes after them.", "structure": {"cell": {"a": 9.117, "c": 7.142}, "sites": [["Na", "6c", 0.1477, 0.8523, 0], ["Na", "6c", 0.4676, 0.5324, 0.3228], ["W", "2b", "1/3", "2/3", 0.7107], ["P", "2b", "1/3", "2/3", 0.0329], ["P", "6c", 0.1946, 0.8054, 0.6083]], "relaxed_in": "r²SCAN", "starting_structure": "a calculated one from the Materials Project"}, "values": {"net_doping_per_cm3": [1e+18, 1e+19, 1e+20, 1e+21], "seebeck_coefficient_microvolt_per_K": {"300 K": [-639, -442, -248, -85], "600 K": [-720, -522, -325, -136], "900 K": [-732, -562, -364, -170]}, "seebeck_coefficient_with_scattering_by_density_of_states_microvolt_per_K": {"300 K": [-580, -382, -193, -45], "600 K": [-669, -471, -275, -94], "900 K": [-703, -520, -323, -133]}, "seebeck_coefficient_by_axis_microvolt_per_K": {"a": {"300 K": [-636, -438, -245, -80], "600 K": [-714, -516, -319, -130], "900 K": [-727, -554, -356, -161]}, "c": {"300 K": [-643, -445, -251, -89], "600 K": [-725, -527, -330, -142], "900 K": [-737, -568, -371, -177]}}, "conductivity_over_relaxation_time_1e18_per_ohm_m_s": {"300 K": [0.013, 0.13, 1.3, 10], "600 K": [0.01, 0.1, 0.99, 8.3], "900 K": [0.008, 0.078, 0.76, 6.7]}, "conductivity_over_relaxation_time_by_axis_1e18_per_ohm_m_s": {"a": {"300 K": [0.0097, 0.096, 0.93, 7.3], "600 K": [0.007, 0.07, 0.69, 5.6], "900 K": [0.0054, 0.052, 0.52, 4.4]}, "c": {"300 K": [0.021, 0.21, 2.0, 17], "600 K": [0.016, 0.16, 1.6, 14], "900 K": [0.013, 0.13, 1.3, 11]}}, "undoped_seebeck_coefficient_microvolt_per_K": {"900 K": -79}, "undoped_seebeck_coefficient_with_scattering_by_density_of_states_microvolt_per_K": {"900 K": -331}, "undoped_seebeck_coefficient_by_axis_microvolt_per_K": {"a": {"900 K": -114}, "c": {"900 K": -53}}, "undoped_conductivity_over_relaxation_time_1e18_per_ohm_m_s": {"900 K": 0.0019}, "undoped_conductivity_over_relaxation_time_by_axis_1e18_per_ohm_m_s": {"a": {"900 K": 0.0012}, "c": {"900 K": 0.0032}}, "undoped_carriers_of_each_sign_per_cm3": {"900 K": 1.3e+17}, "fermi_level_above_the_conduction_band_bottom_eV": {"300 K": [-0.13, -0.07, -0.01, 0.09], "600 K": [-0.32, -0.2, -0.08, 0.07], "900 K": [-0.53, -0.36, -0.18, 0.02]}, "conductivity_mass_in_electron_masses": {"300 K": [2.1, 2.1, 2.2, 2.7], "600 K": [2.8, 2.8, 2.9, 3.4], "900 K": [3.6, 3.6, 3.7, 4.2]}, "seebeck_mass_in_electron_masses": {"300 K": [3.1, 3.1, 3.1, 3.0], "600 K": [2.9, 2.9, 2.9, 2.7], "900 K": [2.6, 2.6, 2.6, 2.5]}, "highest_power_factor_over_relaxation_time_1e10_W_per_m_K2_s": {"300 K": 9.9, "600 K": 17, "900 K": 20}, "doping_at_that_power_factor_per_cm3": {"300 K": 3e+20, "600 K": 6e+20, "900 K": 8e+20}, "seebeck_coefficient_at_that_power_factor_microvolt_per_K": {"300 K": -155, "600 K": -178, "900 K": -189}, "gap_of_these_bands_eV": 1.44}, "ground_state": {"method": "r²SCAN", "program": "dft", "energy_above_hull_meV_per_atom": 0, "magnetic_order": "none"}, "notes_on_the_results": {"notes": ["The undoped crystal's own electrons and holes change the coefficient by 10 μV/K or more up to 10¹⁸ per cm³ at 900 K, and the second set's often at heavier doping and lower temperature too. Those values hang on the gap, and on giving electrons and holes the same relaxation time. r²SCAN usually makes a gap too narrow. HSE06 gives these bands a gap of 1.80 eV.", "The bands have a gap of 1.44 eV, against a gap of 1.52 eV without spin–orbit coupling.", "Within 0.3 eV of their bottom, the conduction bands have minima at H (2 valleys), at L (3 valleys, in one spin–orbit branch, 0.05 eV higher), at H (2 valleys, 0.26 eV higher), at H (2 valleys, 0.28 eV higher) and further off at other points. Valleys with a barrier of under 15 meV between them count as one. Where the coupling parts the spins, a valley that is named for a point may lie beside it.", "The undoped values hang on the gap, and the coefficient above all on the assumption that electrons and holes have the same relaxation time. At 300 and 600 K the gap is too wide for the sums to give them."]}, "run_times": {"this_property": ["r²SCAN+SOC single point with band energies, 3 runs (22 atoms, 36 k-points): from 31 s (bands at 16 k-points) to 87 s (bands at 36 k-points) on 16 vCPUs (AMD EPYC), summing to 2.9 min.", "BoltzTraP2, band interpolation and Boltzmann transport (22 atoms, 28 bands, 76 irreducible k-points): 4 s on 4 vCPUs (AMD EPYC).", "BoltzTraP2, band interpolation and search for valleys (22 atoms, 28 bands, 76 irreducible k-points): 2 s on 4 vCPUs (AMD EPYC).", "Together these used 47 vCPU-minutes."]}}